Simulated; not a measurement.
{"formula": "ScNbO4", "space_group": "P2/c", "property": "point defect", "of": {"defect": "Sc vacancy"}, "method": {"name": "r²SCAN supercell at one k-point, searched from several starting structures in PBEsol, corrected for its size, and set against HSE06's band edges, with the energies of the states that are stable or nearly so from a larger supercell of 240 atoms", "program": "VASP 6.6.1, with our DFT code for the band edges and the permittivity, our DFT code for the search for higher spins, and pydefect 0.10.1 for the correction", "known_error": "This sort of defect wasn't checked systematically, but donors' levels deeper than 0.1 eV were 0.4 eV from measured ones on average, and anion vacancies' 0.6 eV; formation energies were 0.5 eV off for Schottky and Frenkel pairs, nearly all in halides, and a like calculation of neutral oxygen vacancies was 0.8 eV off; those tests had no larger supercell."}, "notes": ["Charges from +3 to −3 were calculated, in a supercell of 96 atoms whose images lie 11.2 Å apart. There, at one mean-value k-point, away from Γ, VASP relaxed 52 defect structures with PBEsol, and then, with r²SCAN, the best at each charge that the defect held. A relaxation stops, often at its first step in the second functional, once it is predicted to gain under 4 meV more in the first or 8 meV in the second, and that gain is counted. One that runs out of steps may have up to 50 meV left. The size correction (after Kumagai and Oba) uses a static permittivity of 19 to 32 by axis.", "At a charge of −1 or above, the vacancy's holes can bond the anions around it in many ways. So further starting structures brought those anions together, or moved one towards the empty site. The most promising new structures, if any, were also relaxed in r²SCAN, and count where it finds them clearly lower. A still lower one isn't ruled out.", "Only the nearest neighbours are listed, so longer bonds may be left out. In such a compound of Nb, HSE06's gap may be too wide as well as too narrow, and the levels' depths err with it. The edges' error also passes into the formation energies of charged states, and of those with a shallow or localised carrier.", "The remaining notes are on the crystal's structure and ground state.", "In a wide-gap oxide of Ti, V, Nb, Ta, Mo or W, the gap in r²SCAN is typically 0 to 15% below the measured edge of absorption, by our tests."], "caution": "Some of these results are doubtful; see the notes after them.", "structure": {"cell": {"a": 4.821, "b": 5.689, "c": 5.093, "beta": 91.08}, "sites": [["Sc", "2e", 0, 0.1824, 0.25], ["Nb", "2f", 0.5, 0.6838, 0.25], ["O", "4g", 0.236, 0.1144, 0.5928], ["O", "4g", 0.2815, 0.3937, 0.0621]], "relaxed_in": "r²SCAN", "starting_structure": "a calculated one from the Materials Project"}, "values": {"host_band_gap_eV": 5.13, "stable_charges": [2, 1, -3], "further_charges_may_be_stable": true, "transition_levels": [{"charges": "+2/+1", "above_valence_band_eV": 1.57, "below_conduction_band_eV": 3.56}, {"charges": "+1/-3", "above_valence_band_eV": 1.6, "below_conduction_band_eV": 3.53}], "formation_energy_with_fermi_level_at_valence_band_top_eV": {"+2": 2.41, "+1": 3.98, "0": 5.73, "-1": 7.67, "-3": 10.37}, "formation_energy_with_fermi_level_in_mid_gap_eV": 2.68, "growth_for_these_energies": {"favours_the_defect": "most", "chemical_potentials_from_elements_at_0_K_eV": {"Sc": -8.4}, "in_equilibrium_with": ["O₂ gas at 1000 K and 1 bar", "solid Nb₂O₅ from the Materials Project"]}, "opposite_growth": {"chemical_potentials_from_elements_at_0_K_eV": {"Sc": -3.78}, "in_equilibrium_with": ["solid Sc₂O₃ from the Materials Project", "solid ScNb₃O₆ from our own calculations"], "adds_to_formation_energy_eV": 4.62}, "unpaired_electrons": {"+2": 1, "+1": 0, "-3": 0}, "capture_of_a_carrier": {"charge_before": 1, "captures": "electron", "zero_phonon_line_eV": 3.38, "relaxation_energy_eV": null, "mean_phonon_energy_meV": null, "huang_rhys_factor": null, "classical_barrier_to_nonradiative_capture_eV": null, "emission_peak_if_radiative_eV": null, "emission_width_at_300_K_eV": null}}, "ground_state": {"method": "r²SCAN", "program": "our DFT code", "energy_above_hull_meV_per_atom": 0, "magnetic_order": "none"}, "notes_on_the_results": {"notes": ["Aligned by the mean electrostatic potential, HSE06's valence-band top lies 0.71 eV below r²SCAN's, and its conduction-band bottom 0.47 eV above r²SCAN's, whose gap is 3.95 eV with the supercell's settings. Unless it is said below, a deep level stays put while those edges move, so its depth changes by that edge's shift.", "With r²SCAN, VASP also relaxed the states that are stable or nearly so in a larger supercell, of 240 atoms whose images lie 15.4 Å apart, and corrected them likewise. That changed their energies by +0.19 eV at +2, +0.08 eV at +1, +0.03 eV at 0, +0.01 eV at −1, −0.24 eV at −2 and +0.03 eV at −3. The results include those changes, while the structures, the relaxation that follows a capture and any other state's energy are the first cell's. Counting from the valence-band top, the first cell alone gave (+2/−3) at 1.62 eV. A still larger cell might move (+2/+1) by up to as much again, either way.", "The level (+1/−3) takes more than one electron at once, but the energy at a charge of −2 isn't settled, so a negative U isn't shown.", "At a charge of −3, its 6 nearest O (at first 2.06 to 2.20 Å away) move about 0.1 Å outwards. At a charge of +1, one O atom nearby moves 2.1 Å, into the empty site, and then has 2 O at 1.45 to 1.48 Å. At a charge of +2, with one unpaired electron and 81% of the atoms' spin on two O, one O atom nearby moves 2.1 Å, into the empty site, and then has 2 O at 1.33 to 1.38 Å.", "At a charge of −1 it or the atoms near it can rearrange, but the best such structure that was found seems to miss being stable by 0.50 eV (which isn't settled) where it comes nearest: its 6 nearest O (at first 2.06 to 2.20 Å away) move by up to 0.2 Å outwards and 0.1 Å inwards, and two O have formed a bond of 1.47 Å.", "Where a closed shell's last filled and first empty orbitals lay close in energy and were at least partly localised, our DFT code relaxed it in r²SCAN both without spin and as a triplet, in the first supercell. For the charge of +3, where they lay 0.35 eV apart, the triplet was then relaxed in VASP too, and there it lies 0.31 eV lower than the closed shell, and so takes its place. The spins' order may differ in the larger supercell, where they weren't compared. No state with opposed spins and no net moment was sought.", "At a charge of +1 the defect can capture an electron from the conduction-band bottom, which frees 3.38 eV. The energy that the atoms then give to phonons is uncertain, since before they move the captured carrier may lie partly in a band, so it isn't given, and nor is what follows from it. Any error in HSE06's gap passes into these energies. This capture is at the level (+1/0), 1.75 eV above the valence-band top and 3.38 eV below the conduction-band bottom. That isn't among the levels above, since the state at a charge of 0 seems to miss being stable by 0.16 eV (which isn't settled) where it comes nearest. In that state, with one unpaired electron and 92% of the atoms' spin on two O, one O atom nearby moves 1.1 Å, and then has 1 O at 1.32 Å, while one other O atom moves 0.7 Å. The electron is taken from its band's edge, though by this method it first traps itself in this crystal, by 0.40 eV, which would lower the zero-phonon line by as much.", "This method gives each carrier all of its band edge's move from r²SCAN to HSE06, or none of it, though a carrier may really take a part. Carriers that several atoms near the defect share, or that spread widely only in the larger supercell, are given none, which may leave the calculated state too low at a charge of +2. Carriers in a wide orbital are given all of it, which raises the calculated state by 0.7 eV at a charge of −2, and may be too much. So the energy at a charge of −2 turns on that, and isn't settled.", "These further numbers aren't settled. A state at a charge of +3 isn't counted, since this method can't put a further, loosely held hole on the same footing as the trapped first one. If it is counted, then by r²SCAN's own states, at +3, +2, +1, 0, −1, −2 and −3, without the trapped one, (+3/+2) lies 0.81 eV above the valence-band top.", "With the Fermi level at the valence-band top, Nb on Sc's site and a distant vacancy of Nb together seem to cost less, so there this vacancy may turn into such a pair.", "These numbers aren't settled, and are only for information. With the Fermi level at the valence-band top, the formation energy came out at 9.19 eV at a charge of −2. A localised carrier's energy is from an orbital of the distorted cell without it, and moves with its band edge from r²SCAN to HSE06.", "O₂ is taken as no richer than at 1000 K and 1 bar, and all else is at 0 K. With the Fermi level less than 1.67 eV below the conduction-band bottom its energy is below zero, so it would form until it had pushed the Fermi level back."]}, "run_times": {"this_property": ["Our DFT code, r²SCAN single point (12 atoms, 72 k-points): 7 s on 4 vCPUs (AMD EPYC).", "Our DFT code, HSE06 single point with band energies (12 atoms, 40 k-points, bands at 12 k-points): 70 s on 16 vCPUs (AMD EPYC).", "Our DFT code, r²SCAN single point with band energies (12 atoms, 144 k-points, bands at 4 k-points): 11 s on 4 vCPUs (AMD EPYC).", "Our DFT code, r²SCAN DFPT Γ-point phonons, permittivity and Born charges with their ground state (12 atoms, 72 k-points, further k-points of its own for the field's response): 17 s on 16 vCPUs (AMD EPYC).", "pydefect, finite-size charge corrections, 75 runs: 1 to 6 s each on 4 vCPUs, summing to 3.2 min.", "Our DFT code, r²SCAN relaxation of a supercell's atoms, to compare its spins, 2 runs (95 atoms, 1 k-point): 2.3 min (5 steps) and 8.3 min (spin-polarised, 10 steps) on 4 vCPUs (Intel Xeon).", "Its runs, timed or not, include those on the perfect crystal, and any on an element, but not those behind its hull of competing phases."]}}